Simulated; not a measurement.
{"formula": "Sr6Ga2Sn", "space_group": "Immm", "property": "plasma frequency and Fermi velocity", "method": {"name": "r²SCAN", "program": "The DFT code and BoltzTraP2 26.3.1", "known_error": "In our tests on 28 metals, its plasma frequencies missed the measured ones by 13% in the median and were mostly too high, most of all in the magnets Fe and FeSn, at 1.7 and 2.6 times the measured."}, "notes": ["BoltzTraP2 interpolated the bands from 5110 irreducible k-points. The sums over the Fermi surface are at 300 K, without spin–orbit coupling. The plasma frequency is Drude's, unscreened. All electrons are taken to have one mean free path λ, which isn't calculated. Correlations that make electrons heavier are left out.", "These are the figures of the magnetic order that is given, and can change much with that order."], "caution": "The crystal's structure or ground state is in some doubt; see the notes after the results.", "values": {"plasma_frequency_eV": 1.78, "rms_fermi_velocity_1e5_m_per_s": 2.75, "resistivity_times_mean_free_path_1e-16_ohm_m2": 54.7, "lowest_plasma_frequency_eV": 0.84, "highest_plasma_frequency_eV": 2.62, "resistivity_times_mean_free_path_along_best_axis_1e-16_ohm_m2": 37.9, "resistivity_times_mean_free_path_along_worst_axis_1e-16_ohm_m2": 120}, "structure": {"cell": {"a": 10.593, "b": 11.055, "c": 11.638}, "sites": [["Sr", "8l", 0, 0.3092, 0.2462], ["Sr", "8m", 0.1846, 0, 0.1629], ["Sr", "8n", 0.2729, 0.3214, 0], ["Ga", "4g", 0, 0.1708, 0], ["Ga", "4i", 0, 0, 0.3928], ["Sn", "2b", 0, 0.5, 0.5], ["Sn", "2d", 0.5, 0, 0.5]], "relaxed_in": "r²SCAN", "starting_structure": "a calculated one from the Alexandria database"}, "ground_state": {"method": "r²SCAN", "program": "dft", "energy_above_hull_meV_per_atom": null, "magnetic_order": "antiferromagnetic", "kind_of_order_is_decided_in_this_method": false}, "notes_on_the_results": {"notes": ["The plasma frequency is 2.62 eV along b, 1.38 along c and 0.84 along a, with a root mean square of 1.78. On their own k-mesh, these sums have 0.61 states per eV and atom at the Fermi level.", "The resistivity times λ is 37.9 × 10⁻¹⁶ Ω m² along b, 49.8 along c and 120 along a, with a harmonic mean of 54.7.", "The remaining notes are on the crystal's structure and ground state.", "The magnetic order is undecided, since the lowest states are too close to rank with confidence. Each spin is spread over several atoms or lies between them. The spin density's absolute value adds up to 1.48 μB per formula unit, and the moments within atomic spheres, without their signs, to 0.04. The state that counts as parallel spins has a net moment of 0.50 μB per formula unit, though part of that state's own spin density is opposed, so that its absolute value adds up to 2.06. DFT often gives a metal weak moments that the real one lacks, so this one's may not be real.", "A further run with spin–orbit coupling ended with markedly other moments than the ground state's, which may or may not be the coupling's doing."]}, "run_times": {"this_property": ["r²SCAN single point with band energies (18 atoms, 5×5×5 k-mesh, bands at 35 k-points, spin-polarised): 6.8 min on 4 vCPUs (Intel Xeon).", "r²SCAN single point with band energies, 17 runs (18 atoms, 5×5×5 k-mesh, spin-polarised): from 82 s (bands at 88 k-points) to 10 min (bands at 852 k-points) on 16 vCPUs (Intel Xeon), summing to 92 min.", "BoltzTraP2, band interpolation and Boltzmann transport, 5 runs (18 atoms): from 6 s (18 bands, 88 irreducible k-points) to 25 s (18 bands, 1,810 irreducible k-points) on 4 vCPUs (AMD EPYC), summing to 56 s.", "BoltzTraP2, band interpolation and Boltzmann transport (18 atoms, 18 bands, 5,110 irreducible k-points): 66 s on 32 vCPUs (AMD EPYC).", "Together these used 26 vCPU-hours."]}}